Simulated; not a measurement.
{"formula": "FeCo2Al8", "space_group": "Immm", "property": "plasma frequency and Fermi velocity", "method": {"name": "r²SCAN", "program": "The DFT code and BoltzTraP2 26.3.1", "known_error": "In our tests on 28 metals, its plasma frequencies missed the measured ones by 13% in the median and were mostly too high, most of all in the magnets Fe and FeSn, at 1.7 and 2.6 times the measured."}, "notes": ["BoltzTraP2 interpolated the bands from 533 irreducible k-points. The sums over the Fermi surface are at 300 K, without spin–orbit coupling, averaged over magnetic domains. The plasma frequency is Drude's, unscreened. All electrons are taken to have one mean free path λ, which isn't calculated. Correlations that make electrons heavier are left out.", "These are the figures of the magnetic order that is given, and can change much with that order.", "The remaining notes are on the crystal's structure and ground state.", "r²SCAN puts the magnetic metals Cr, Fe and Co too low in energy beside many of their compounds, so one that has been made can seem unstable, most of all where that element is among its competing phases.", "r²SCAN can give a metal moments that are too large, or that the real one lacks, and can choose the wrong order."], "structure": {"cell": {"a": 3.939, "b": 7.107, "c": 10.679}, "sites": [["Fe", "2a", 0, 0, 0], ["Co", "4i", 0, 0, 0.2987], ["Al", "4h", 0, 0.18, 0.5], ["Al", "4j", 0.5, 0, 0.14], ["Al", "8l", 0, 0.2819, 0.1614]], "relaxed_in": "r²SCAN", "starting_structure": "a calculated one from the Alexandria database"}, "values": {"plasma_frequency_eV": 2.79, "rms_fermi_velocity_1e5_m_per_s": 4.69, "resistivity_times_mean_free_path_1e-16_ohm_m2": 31.5, "lowest_plasma_frequency_eV": 2.13, "highest_plasma_frequency_eV": 3.75, "resistivity_times_mean_free_path_along_best_axis_1e-16_ohm_m2": 18.4, "resistivity_times_mean_free_path_along_worst_axis_1e-16_ohm_m2": 51.2}, "ground_state": {"method": "r²SCAN", "program": "dft", "energy_above_hull_meV_per_atom": 61, "magnetic_order": "antiferromagnetic"}, "notes_on_the_results": {"notes": ["The plasma frequency is 3.75 eV along a, 2.19 along b and 2.13 along c, with a root mean square of 2.79. On their own k-mesh, these sums have 0.18 states per eV and atom at the Fermi level.", "The resistivity times λ is 18.4 × 10⁻¹⁶ Ω m² along a, 47.2 along b and 51.2 along c, with a harmonic mean of 31.5."]}, "run_times": {"this_property": ["r²SCAN single point with band energies, 5 runs (22 atoms, 320 k-points, spin-polarised): from 29 s (bands at 86 k-points) to 73 s (bands at 533 k-points) on 16 vCPUs (AMD EPYC), summing to 4.5 min.", "BoltzTraP2, band interpolation and Boltzmann transport, 3 runs (22 atoms, 10 bands): from 4 s (86 irreducible k-points) to 5 s (533 irreducible k-points) on 4 vCPUs (AMD EPYC), summing to 14 s.", "Together these used 72 vCPU-minutes."]}}